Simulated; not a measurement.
{"material": "Cmcm ZrSi₂(010) on Fd-3m Bi₂Ir₂O₇(100)", "family": "joints between two conductors", "design": {"substrate": "Bi2Ir2O7", "film": "ZrSi2", "fit": 1}, "method": "One abrupt interface between two stoichiometric slabs in vacuum, at 0 K, with the film strained to the substrate. Each crystal was relaxed beforehand in r²SCAN+rVV10 in VASP. The learned potential PET-MAD ranked its faces and endings, and with D3 chose the arrangement, and but for a ferromagnet set the film's thinning and inner displacements and each slab's far face, which DFT holds as they are. r²SCAN+rVV10 in our DFT code (PAW, 480 eV, dipole correction) relaxed up to 6 Å on each side of the interface, and the same atoms of each slab alone, for up to three pairs of endings. The values are those of the pair with the highest work of separation less what its two cuts cost in the potential.", "check_against_measurements": {"summary": "The works were compared with published values for 30 pairs. The 6 pairs of solid elements, whose values rest on estimated surface energies, were 0.27 J/m² off (root mean square), but the 24 of a metal on a carbide, nitride or boride, mostly measured as liquid drops and then raised by 28% (the median by which the solid metals' calculated surface energies exceed their liquids' measured surface tensions), were 1.3 J/m² too high on average, and their differences hardly beat predicting none (1.15 against 1.26 J/m²). The work functions of 41 faces, nearly all of elements, were 0.31 eV off, and 0.11 eV too low on average. Works between other compounds, and the distance, are unchecked. About a fifth of the library was added after this comparison: most of its magnets, ordered alloys and semimetals, every crystal of over 24 atoms, and those with Pr, Nd or a noble gas.", "properties": {"work of separation": {"bar": "missed, with an error in a change of 1.18 J/m², against a bar of 0.45 and 1.44 for predicting no change", "least_change_taken_as_resolved": "1.45 J/m²"}, "contact potential": {"bar": "missed, with an error in a change of 0.41 eV, against a bar of 0.30 and 0.82 for predicting no change", "least_change_taken_as_resolved": "0.45 eV"}}}, "warnings": ["Nothing tests whether the two crystals would react, or whether this interface could be grown. Other faces, endings or oxygen contents can give very different values."], "caution": "Some of these results are doubtful; see the notes after them.", "substrate": {"formula": "Bi2Ir2O7", "space_group": "Fd-3m", "lattice_lengths_A": [10.308, 10.308, 10.308], "face": "(100)", "cells_in_the_ending": 1, "outer_planes_before_relaxing": "BiIr, O at 0.8 Å, O₅ at 1.3 Å, O at 1.7 Å", "bare_work_function_eV": 4.35}, "film": {"formula": "ZrSi2", "space_group": "Cmcm", "lattice_lengths_A": [3.682, 14.811, 3.664], "face": "(010)", "cells_in_the_ending": 1, "outer_planes_before_relaxing": "Zr, Si at 0.8 Å, Si at 2.3 Å", "bare_work_function_eV": 4.4}, "fit": "4 cells of ZrSi₂(010) on 1 of Bi₂Ir₂O₇(100), with [001] along [011], in 53.1 Å² and 103 atoms; the film is strained by −0.5% and −1.0% in the plane and +0.8% along its normal", "values": {"work_of_separation_J_per_m2": 4.32, "shortest_distance_across_A": 1.89, "contact_potential_eV": 0.05}, "standard_errors": {}, "definitions": {"work_of_separation_J_per_m2": "The energy to part the interface into two relaxed slabs, with the film still strained.", "shortest_distance_across_A": "The shortest distance between an atom of the substrate and one of the film.", "contact_potential_eV": "The film's work function less the substrate's, on the bare faces that join."}, "search": ["the learned potential PET-MAD, with D3's dispersion, relaxed 32 placings of 3 pairs of endings, and has a work of separation of 4.53 J/m² for this one", "Bi₂Ir₂O₇ ends, before relaxing and in one cell of its face, in BiIr, O at 0.8 Å, O₅ at 1.3 Å, O at 1.7 Å", "ZrSi₂ ends, before relaxing and in one cell of its face, in Zr, Si at 0.8 Å, Si at 2.3 Å"], "other_endings": [], "bonding": "shortest distance across 1.89 Å (Zr–O, the film's atom first); contacts within 1.17 times their covalent radii and 0.7 Å of both atoms' shortest: Zr–O 13.2 per nm² at 1.89–2.02 Å, Si–Ir 1.9 per nm² at 2.31 Å, Zr–Ir 1.9 per nm² at 2.82 Å, Zr–Bi 1.9 per nm² at 3.07 Å", "structure": {"cell_A": [[7.289, 0.0, 0.0], [0.0, 7.289, 0.0], [0.0, 0.0, 40.96]], "symbols": "Bi Ir O O O O O O O Bi Bi Ir Ir O O O O O O O Bi Bi Ir Ir O O O O O O O Bi Bi Ir Ir O O O O O O O Bi Bi Ir Ir O O O O O O O Bi Ir Si Si Zr Si Si Zr Si Si Zr Si Si Zr Si Si Zr Si Si Zr Si Si Zr Si Si Zr Si Si Zr Si Si Zr Si Si Zr Si Si Zr Si Si Zr Si Si Zr Si Si Zr Si Si Zr", "substrate_atoms": 55, "positions_from_the_learned_potential_A": [[3.64, 1.39, 6.71], [7.28, 5.73, 6.98], [7.29, 3.89, 7.36], [3.64, 3.38, 7.31], [1.64, 5.98, 7.76], [5.62, 1.52, 7.8], [1.66, 1.52, 7.8], [5.64, 5.99, 7.75], [3.64, 0.13, 8.45], [1.86, 3.55, 8.79], [5.42, 3.54, 8.78], [5.45, 0.05, 9.16], [1.84, 0.05, 9.16], [7.29, 7.28, 9.93], [0.0, 3.6, 10.17], [2.13, 1.54, 10.4], [5.17, 5.85, 10.44], [2.12, 5.85, 10.44], [5.16, 1.54, 10.4], [3.64, 3.66, 10.86], [0.0, 5.45, 11.56], [7.29, 1.89, 11.64], [3.65, 1.86, 11.67], [3.65, 5.46, 11.66], [3.64, -0.0, 12.49], [-0.0, 7.29, 12.94], [5.15, 2.14, 12.94], [2.14, 5.15, 12.94], [5.15, 5.15, 12.94], [2.14, 2.14, 12.94], [-0.0, 3.64, 13.39], [5.48, 7.21, 14.25], [1.84, 7.29, 14.18], [1.82, 3.65, 14.2], [5.48, 3.65, 14.22], [3.64, 3.66, 15.08], [3.63, 7.26, 15.98], [5.76, 5.16, 15.48], [1.57, 2.14, 15.48], [5.75, 2.13, 15.58], [1.55, 5.15, 15.55], [0.05, 7.28, 15.88], [3.66, 2.03, 16.69], [3.38, 5.35, 16.91], [7.27, 5.47, 16.74], [0.08, 1.8, 16.77], [7.22, 3.64, 17.55], [2.92, 3.15, 19.86], [1.45, 5.81, 18.11], [6.25, 1.38, 18.42], [1.62, 1.44, 17.97], [5.71, 5.85, 18.04], [3.85, 0.31, 19.53], [5.59, 3.59, 19.04], [1.03, 5.9, 20.05], [2.97, 2.55, 34.25], [1.14, 0.72, 34.25], [1.14, 2.55, 32.07], [2.97, 0.72, 31.31], [1.14, 4.37, 29.76], [2.97, 2.55, 28.94], [2.97, 4.37, 26.79], [1.14, 2.55, 26.8], [1.16, 0.73, 24.68], [2.99, 2.5, 23.65], [1.05, 2.29, 22.29], [2.85, 4.29, 21.46], [2.97, 6.2, 34.25], [1.14, 4.37, 34.25], [1.14, 6.19, 32.07], [2.97, 4.37, 31.31], [1.14, 0.73, 29.76], [2.97, 6.19, 28.94], [2.97, 0.73, 26.79], [1.14, 6.19, 26.8], [1.16, 4.35, 24.63], [2.95, 6.24, 23.67], [1.1, 6.63, 22.23], [2.16, 1.27, 19.78], [6.61, 2.55, 34.25], [4.79, 0.72, 34.25], [4.79, 2.55, 32.07], [6.61, 0.72, 31.31], [4.79, 4.37, 29.76], [6.61, 2.55, 28.94], [6.61, 4.37, 26.79], [4.79, 2.55, 26.8], [4.77, 0.72, 24.68], [6.59, 2.52, 23.85], [4.88, 2.32, 22.25], [6.65, 4.43, 21.72], [6.61, 6.2, 34.25], [4.79, 4.37, 34.25], [4.79, 6.19, 32.07], [6.61, 4.37, 31.31], [4.79, 0.73, 29.76], [6.61, 6.19, 28.94], [6.61, 0.73, 26.79], [4.79, 6.19, 26.8], [4.76, 4.38, 24.63], [6.62, 6.23, 23.81], [4.82, 6.39, 22.28], [5.77, 7.12, 19.52]], "relaxed_positions_A": [[3.64, 1.39, 6.71], [7.28, 5.73, 6.98], [7.29, 3.89, 7.36], [3.64, 3.38, 7.31], [1.64, 5.98, 7.76], [5.62, 1.52, 7.8], [1.66, 1.52, 7.8], [5.64, 5.99, 7.75], [3.64, 0.13, 8.45], [1.86, 3.55, 8.79], [5.42, 3.54, 8.78], [5.45, 0.05, 9.16], [1.84, 0.05, 9.16], [7.29, 7.28, 9.93], [0.0, 3.6, 10.17], [2.13, 1.54, 10.4], [5.17, 5.85, 10.44], [2.12, 5.85, 10.44], [5.16, 1.54, 10.4], [3.64, 3.66, 10.86], [0.0, 5.45, 11.56], [7.29, 1.89, 11.64], [3.65, 1.86, 11.67], [3.65, 5.46, 11.66], [3.64, 0.0, 12.49], [0.0, 7.29, 12.94], [5.15, 2.14, 12.94], [2.14, 5.15, 12.94], [5.15, 5.15, 12.94], [2.14, 2.14, 12.94], [0.0, 3.64, 13.39], [5.48, 7.2, 14.27], [1.85, 7.29, 14.18], [1.82, 3.65, 14.2], [5.48, 3.65, 14.21], [3.63, 3.65, 15.07], [3.63, 7.22, 15.92], [5.74, 5.16, 15.49], [1.56, 2.13, 15.47], [5.74, 2.14, 15.56], [1.55, 5.15, 15.53], [0.05, 7.29, 15.88], [3.66, 2.0, 16.68], [3.36, 5.34, 16.91], [7.26, 5.48, 16.74], [0.07, 1.81, 16.75], [7.24, 3.65, 17.56], [2.96, 3.24, 19.87], [1.44, 5.87, 18.09], [6.14, 1.41, 18.34], [1.57, 1.48, 18.02], [5.69, 5.84, 18.05], [3.86, 0.33, 19.55], [5.56, 3.6, 18.94], [1.06, 5.96, 20.01], [3.0, 2.52, 34.28], [1.17, 0.69, 34.28], [1.18, 2.51, 32.1], [3.0, 0.69, 31.34], [1.17, 4.34, 29.78], [3.0, 2.52, 28.97], [3.0, 4.34, 26.82], [1.17, 2.52, 26.82], [1.18, 0.71, 24.69], [3.03, 2.48, 23.7], [1.09, 2.3, 22.34], [2.89, 4.28, 21.56], [3.0, 6.16, 34.28], [1.17, 4.33, 34.28], [1.18, 6.16, 32.1], [3.0, 4.34, 31.34], [1.17, 0.69, 29.78], [3.0, 6.16, 28.97], [3.0, 0.69, 26.82], [1.17, 6.16, 26.82], [1.19, 4.32, 24.66], [2.97, 6.21, 23.66], [1.12, 6.58, 22.23], [2.2, 1.36, 19.8], [6.65, 2.52, 34.28], [4.82, 0.69, 34.28], [4.82, 2.51, 32.1], [6.64, 0.69, 31.34], [4.82, 4.34, 29.78], [6.64, 2.52, 28.97], [6.64, 4.34, 26.82], [4.82, 2.52, 26.82], [4.81, 0.69, 24.7], [6.61, 2.5, 23.86], [4.91, 2.28, 22.27], [6.7, 4.4, 21.68], [6.65, 6.16, 34.28], [4.82, 4.33, 34.28], [4.82, 6.16, 32.1], [6.64, 4.34, 31.34], [4.82, 0.69, 29.78], [6.64, 6.16, 28.97], [6.64, 0.69, 26.82], [4.82, 6.16, 26.82], [4.8, 4.35, 24.66], [6.66, 6.17, 23.79], [4.84, 6.33, 22.28], [5.8, 7.16, 19.49]], "largest_force_eV_per_A": 0.06}, "notes_on_the_results": {"known_limit": "The crystals have begun to react or mix, which the values include, where atoms have lost at least half of their shortest bonds to their own crystal and are bonded to the other: 1 O of Bi₂Ir₂O₇ (from Bi to Zr), 2 O of Bi₂Ir₂O₇ (from Ir to Zr), 1 Ir of Bi₂Ir₂O₇ (from O to Si) and 2 Zr of ZrSi₂ (from Si to O).", "warnings": ["The interface has rearranged, moving an atom of O in Bi₂Ir₂O₇ by 1.9 Å and an atom of Zr in ZrSi₂ by 2.3 Å. The work includes that, and another search could end elsewhere."]}, "run_times": ["structure search with the learned potential PET-MAD and D3 (103 atoms): 413 s on 16 vCPUs (Intel Xeon).", "r²SCAN+rVV10 relaxation of a slab in our DFT code, 3 runs (48 to 103 atoms): 39 to 131 s each on 16 vCPUs (AMD EPYC, Intel Xeon).", "r²SCAN+rVV10 single point of a slab in our DFT code, 3 runs (48 to 103 atoms): 49 to 218 s each on 16 vCPUs (AMD EPYC)."]}